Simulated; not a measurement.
{"formula": "C4H14GaN", "space_group": "Pnma", "property": "effective masses", "method": {"name": "r²SCAN+rVV10 without spin–orbit coupling or phonons, as the bare bands' conductivity masses, averaged over each edge's carriers at 300 K", "program": "The DFT code and BoltzTraP2 26.3.1"}, "notes": ["A carrier's mass is the harmonic mean over directions.", "The distance to the next band is the least at one k-point, among the states within 0.1 eV of the edge.", "Coordinates of k are in the reciprocal axes of the conventional cell.", "The remaining notes are on the crystal's structure and ground state.", "In a crystal of molecules, the gap in r²SCAN+rVV10 was typically 35 to 45% narrower than by G₀W₀ in our tests."], "caution": "Some of these results are doubtful; see the notes after them.", "values": {"electron_mass_mₑ": 0.93, "electron_masses_by_direction_mₑ": {"along a": 0.6, "along b": 1.1, "along c": 1.6}, "electron_density_of_states_mass_mₑ": 1.5, "effective_density_of_conduction_states_at_300_K_per_cm3": 4.8e+19, "conduction_bottom_at": "near k = (0, 0, 0.33)", "distance_to_the_next_conduction_band_eV": 0.0, "hole_mass_mₑ": 13, "hole_masses_by_direction_mₑ": {"along b": 8.1, "along c": 12, "along a": 32}, "hole_density_of_states_mass_mₑ": 14, "effective_density_of_valence_states_at_300_K_per_cm3": 1.2e+21, "valence_top_at": "near k = (0, 0.36, 0)", "distance_to_the_next_valence_band_eV": 0.0}, "structure": {"cell": {"a": 15.793, "b": 7.833, "c": 5.8}, "sites": [["N", "4c", 0.1956, 0.25, 0.1006], ["H", "4c", 0.2433, 0.25, 0.592], ["H", "4c", 0.4828, 0.25, 0.5031], ["H", "8d", 0.0196, 0.0868, 0.356], ["H", "8d", 0.0625, 0.1366, 0.8464], ["H", "8d", 0.1008, 0.5248, 0.21], ["H", "8d", 0.124, 0.0883, 0.4674], ["H", "8d", 0.163, 0.5807, 0.7942], ["H", "8d", 0.2057, 0.1464, -0.003], ["Ga", "4c", 0.2884, 0.25, 0.3517], ["C", "4c", 0.0498, 0.25, 0.9502], ["C", "4c", 0.1036, 0.25, 0.1685], ["C", "8d", 0.0865, 0.0901, 0.3095]], "relaxed_in": "r²SCAN+rVV10", "starting_structure": "a measured one from the Crystallography Open Database"}, "ground_state": {"method": "r²SCAN+rVV10", "program": "dft", "energy_above_hull_meV_per_atom": 133, "magnetic_order": "none"}, "notes_on_the_results": {"notes": ["The remaining notes are on the crystal's structure and ground state.", "Its volume ends 8% smaller than in the measured structure from which it began. The calculation leaves out thermal and zero-point expansion."], "on_the_method": {"known_error": "We have no test on crystals of molecules or on bands as narrow as its holes', whose masses depend strongly on the functional, and whose real carriers often hop as small polarons."}}, "run_times": {"this_property": ["r²SCAN+rVV10 single point with band energies, 7 runs (80 atoms, 12 k-points): from 8 s (bands at 1 k-point) to 66 s (bands at 320 k-points) on 16 vCPUs (AMD EPYC), summing to 4.5 min.", "BoltzTraP2, band interpolation and Boltzmann transport (80 atoms, 12 bands, 491 irreducible k-points): 9 s on 4 vCPUs (AMD EPYC).", "Together these used 72 vCPU-minutes."]}}